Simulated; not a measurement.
{"formula": "Tb3Au3Ga8", "space_group": "Immm", "property": "orbital make-up of the electronic states", "method": {"name": "r²SCAN, with Löwdin's projections of the states", "program": "our DFT code", "known_error": "In our tests on 61 crystals, our DFT code and VASP agreed within 0.05 eV on a centre and 1 point on a share nine times in ten, but another choice of orbitals often changes a share by 10 to 60% of itself, and typically moves a centre by 0.1 eV, or by 0.3 for an early metal's d and 0.7 for a metal's p."}, "notes": ["Our DFT code projects the states on free atoms' orbitals, made orthogonal by Löwdin's method, and our own script averages over energy, so counts and shares are approximate.", "A shell's centre is the mean energy of the middle 80% of its filled states, over all its element's atoms, and its marks are the means around their 10% and 90% points. Its count includes its share of the bonds, so a formally empty shell has one too.", "Energies are from the Fermi level, and states are counted down to −12 eV, or −17 for Tb 5d, Ga 4s and Ga 4p. A shell may have gaps between its marks, so its centre is a mean and needn't be a level. Weight in a distant band can pull a mark far out, and the centre too.", "Densities of states are of both spins, and are converged to about 5%, except beside narrow peaks and in dips. Those at the Fermi level are averaged over about 0.1 eV, so beside a steep edge they take in its tail.", "The rest of the states lies in shells that aren't named, such as most elements' outer s, or in no orbital, as between the atoms. Most metals' empty p shells aren't projected on, so their neighbours' counts and shares take in part of that weight.", "The d shell of Tb is wide enough to take in part of the neighbours' states, so its weight in the filled states and at the Fermi level can be too high.", "These states are calculated without spin–orbit coupling, which would split Au 5d.", "The remaining notes are on the crystal's structure and ground state.", "Tb is calculated as trivalent, with its 4f electrons held in the core, so their moment and levels are left out. Its PAW file is pslibrary's, regenerated with an added f projector that was set by agreement with VASP.", "The ground state's values with spin–orbit coupling are our DFT code's without it, plus the changes that VASP finds in r²SCAN, since our DFT code can't add it with our PAW files that hold 4f electrons in the core."], "values": {"filled_shells": {"Tb 5d": {"electrons_per_atom": 2.2, "centre_eV": -3.1, "lower_mark_eV": -7.9, "upper_mark_eV": -0.7}, "Au 5d": {"electrons_per_atom": 9.5, "centre_eV": -5.64, "lower_mark_eV": -7.0, "upper_mark_eV": -3.9}, "Ga 4s": {"electrons_per_atom": 1.0, "centre_eV": -7.52, "lower_mark_eV": -10.6, "upper_mark_eV": -2.7}, "Ga 4p": {"electrons_per_atom": 2.3, "centre_eV": -4.1, "lower_mark_eV": -8.7, "upper_mark_eV": -1.3}}, "states_at_the_fermi_level_per_eV_per_atom": 0.23, "mean_states_per_eV_per_atom_in_ranges_from_the_fermi_level": {"−1.5 to 0 eV": 0.26, "−0.3 to 0 eV": 0.14, "0 to 0.3 eV": 0.46, "0 to 1.5 eV": 0.45}, "shares_at_the_fermi_level_percent": {"Tb 5d": 44, "Ga 4p": 27, "Ga 4s": 10, "Au 5d": 8, "the rest": 11}, "states_at_the_fermi_level_per_eV_per_atom_of_its_element": {"Tb 5d": 0.47, "Au 5d": 0.084, "Ga 4s": 0.041, "Ga 4p": 0.11}}, "structure": {"cell": {"a": 4.299, "b": 9.574, "c": 12.704}, "sites": [["Tb", "2a", 0, 0, 0], ["Tb", "4i", 0, 0, 0.3076], ["Au", "2d", 0.5, 0, 0.5], ["Au", "4h", 0, 0.2093, 0.5], ["Ga", "8l", 0, 0.2797, 0.1409], ["Ga", "8l", 0, 0.3711, 0.3372]], "relaxed_in": "r²SCAN", "starting_structure": "a calculated one from the Materials Project"}, "ground_state": {"method": "r²SCAN", "program": "our DFT code", "energy_above_hull_meV_per_atom": 39, "magnetic_order_without_4f_moments": "none"}, "notes_on_the_results": {"notes": ["Within 1.5 eV of the Fermi level the density of states, per eV and atom and averaged over about 0.1 eV, is highest (0.56) at +0.25 eV. Within 1.5 eV of the Fermi level it is lowest (0.12) at −0.25 eV."]}, "run_times": {"this_property": ["Our DFT code, r²SCAN single point with density of states (14 atoms, 9×9×9 k-mesh, 17×17×17 k-mesh for the density of states): 2.1 min on 16 vCPUs (AMD EPYC)."]}}